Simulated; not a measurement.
{"formula": "CsZnNpSe3", "space_group": "Cmcm", "property": "band gap", "method": {"name": "HSE06, without phonons or spin–orbit coupling", "program": "dft", "known_error": "We have no test on such magnets, and in our tests on four magnetic dioxides of actinides HSE06 missed the measured gap by 0.3 eV on average."}, "notes": ["The least direct gap is taken within one spin.", "Spin–orbit coupling, which is left out, splits a partly filled f shell, and may change this gap markedly.", "Coordinates of k are in the reciprocal axes of the conventional cell.", "The remaining notes are on the crystal's structure and ground state.", "A partly filled 5f shell has several states in r²SCAN, and a calculation can end in one that is up to 0.1 eV per atom above the lowest, with another gap and another ranking of the magnetic orders.", "The ground state's moments on neptunium are the spins alone, without the orbital moments that spin–orbit coupling brings. The real moments on neptunium, and their order, may be quite different, or they may vanish.", "r²SCAN puts the filled 5f levels of neptunium too high and the empty ones too low, so the real gap may be much wider than r²SCAN's.", "r²SCAN+rVV10 can choose the wrong magnetic order, or give one to a crystal that really has none."], "caution": "The crystal's structure or ground state is in some doubt; see the notes after the results.", "structure": {"cell": {"a": 4.226, "b": 15.729, "c": 11.192}, "sites": [["Cs", "4c", 0, 0.2598, 0.25], ["Zn", "4c", 0, 0.5414, 0.25], ["Np", "4a", 0, 0, 0], ["Se", "4c", 0, 0.9458, 0.25], ["Se", "8f", 0, 0.3785, 0.5646]], "relaxed_in": "r²SCAN+rVV10", "starting_structure": "a calculated one from the Alexandria database"}, "values": {"band_gap_eV": 1.74, "gap_type": "indirect", "valence_top_at": "Γ", "conduction_bottom_at": "zone-boundary point k = (0, 1, 0)", "least_direct_gap_eV": 1.78, "least_direct_gap_at": "Γ", "band_gap_with_spin_orbit_eV": null}, "ground_state": {"method": "r²SCAN+rVV10", "program": "dft", "energy_above_hull_meV_per_atom": 0, "band_gap_eV": 0.9, "band_gap_with_spin_orbit_eV": 0.72, "magnetic_order": "ferromagnetic", "kind_of_order_is_decided_in_this_method": false}, "notes_on_the_results": {"notes": ["Both edges belong to the majority spin.", "HSE06 with spin–orbit coupling isn't set up here for magnets. The change that the coupling makes in r²SCAN+rVV10 would leave a gap of 1.56 eV, but what it does to this partly filled shell there needn't hold in HSE06.", "The remaining notes are on the crystal's structure and ground state.", "The magnetic order is undecided, since the lowest states are too close to rank with confidence."]}, "run_times": {"this_property": ["HSE06 single point with band energies, 2 runs (12 atoms, 24 k-points, bands at 4 k-points, spin-polarised): 8.2 to 14 min each on 16 vCPUs (Intel Xeon).", "PBEsol+U single point, 2 runs (12 atoms, 10 k-points, spin-polarised): 40 s to 3.6 min each on 4 vCPUs (Intel Xeon).", "PBEsol+U search for the lowest filling of the orbitals (12 atoms, 10 k-points, spin-polarised, light settings): 6.4 min on 4 vCPUs (Intel Xeon).", "Together these used 6.7 vCPU-hours."]}}